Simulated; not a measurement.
{"formula": "ZrCuP2", "space_group": "P4/nmm", "property": "relaxed structure and formation energy", "method": {"name": "r²SCAN", "program": "dft", "known_error": "On compounds other than oxides and halides in our tests, it missed measured formation enthalpies by 0.06 eV per atom and volumes by 1.6% on average. Its competing phases and elements may have used any of our builds. Put on one zero, their energies agreed within 0.13 meV per atom in nine of ten, but about one magnetic run in fifty ended in another state."}, "notes": ["A learned potential took the relaxation's first steps, and DFT finished it. No distortion of lower symmetry was looked for, except any that an order of spins or orbitals brings, so the crystal may be unstable against one.", "The hull is built from a list of measured and predicted phases of these elements, in the same method. Most of those were relaxed by a learned potential and then loosely by DFT, which in a few left the potential's cell as it was.", "In our tests the cohesive energies of 22 transition metals missed by 0.4 eV per atom on average, and a compound carries its elements' errors in proportion.", "The states at the Fermi level are averaged over about 0.1 eV.", "A label such as P1 counts that element's sites, in the structure's order.", "The formation energy is relative to ω-Zr (lower in r²SCAN than its usual form), fcc Cu and black P (measured enthalpies usually start from red P or else from white P, which lies higher).", "Our list of phases has no other structure of this formula, so none was compared."], "values": {"formation_energy_eV_per_atom": -0.851, "energy_above_hull_meV_per_atom": 41, "cohesive_energy_eV_per_atom": 4.94, "band_gap_eV": 0.0, "states_at_fermi_level_per_eV_per_atom": 0.34, "unenhanced_sommerfeld_coefficient_mJ_per_K2_per_mol_of_atoms": 0.8, "density_g_per_cm3": 5.97, "volume_Å3_per_atom": 15.07, "magnetic_order": "none", "dimensions_of_bonding": 3, "is_polar": false, "nearest_neighbours_Å": {"Cu–P": 2.41, "P–P": 2.54, "Zr–P": 2.71}, "neighbours": {"Zr": "8 P (4 at 2.71 and 4 at 2.75 Å), 4 Cu at 3.19 Å and 4 Zr at 3.60 Å", "Cu": "4 P at 2.41 Å, 4 Cu at 2.54 Å and 4 Zr at 3.19 Å [CuP₄ tetrahedron, angles 97 to 116°]", "P1": "4 P at 2.54 Å and 4 Zr at 2.71 Å", "P2": "4 Cu at 2.41 Å and 4 Zr at 2.75 Å"}, "lowest_mixture_of_other_formulas": [{"formula": "ZrCu2P2", "space_group": "P-3m1", "share_of_atoms": 0.625, "formation_energy_eV_per_atom": -0.775, "structure_is_from": "the Materials Project"}, {"formula": "ZrP2", "space_group": "Pnma", "share_of_atoms": 0.375, "formation_energy_eV_per_atom": -1.085, "structure_is_from": "the Materials Project"}], "energy_above_that_mixture_meV_per_atom": 41}, "structure": {"origin_choice": 2, "cell": {"a": 3.596, "c": 9.325}, "sites": [["Zr", "2c", 0.25, 0.25, 0.2829], ["Cu", "2a", 0.75, 0.25, 0], ["P", "2b", 0.75, 0.25, 0.5], ["P", "2c", 0.25, 0.25, 0.8284]], "relaxed_in": "r²SCAN", "before_relaxation": {"source": "a calculated one from the Alexandria database", "space_group": "P4/nmm", "origin_choice": 2, "cell": {"a": 3.614, "c": 9.336}, "sites": [["Zr", "2c", 0.25, 0.25, 0.2809], ["Cu", "2a", 0.75, 0.25, 0], ["P", "2b", 0.75, 0.25, 0.5], ["P", "2c", 0.25, 0.25, 0.8261]]}}, "notes_on_the_results": {"notes": ["Through its 8 P, Zr shares faces with 4 Zr, edges with 4 Zr and 4 Cu, and corners with 4 Zr and 8 Cu. Through its 4 P, Cu shares edges with 4 Zr and 4 Cu, and corners with 8 Zr and 4 Cu (Cu–P–Cu 97°).", "The relaxed crystal is itself among the listed phases, one from Alexandria.", "No lower state came from starting with parallel spins."]}, "run_times": {"relaxation_and_ground_state": ["The learned potential PET-MAD, first guess at the structure, which DFT may not use (8 atoms): 10 s on 4 vCPUs (Intel Xeon).", "r²SCAN single point, 5 runs (8 atoms): from 4 s (256 k-points, light settings) to 14 s (726 k-points) on 4 vCPUs, summing to 38 s.", "r²SCAN relaxation, 2 runs (8 atoms): 10 s (324 k-points, 6 steps) and 13 s (726 k-points, 5 steps) on 4 vCPUs.", "r²SCAN single point with band energies (8 atoms, 384 k-points, bands at 178 k-points): 10 s on 4 vCPUs (AMD EPYC 9R45).", "Together these used 5.4 vCPU-minutes."]}}